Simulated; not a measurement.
{"formula": "Mn3(BO3)2", "space_group": "Pnnm", "property": "electronic permittivity and Born charges", "method": {"name": "HSE06 perturbation theory, with the ions held, on the structure from r²SCAN+U (U = 1.7 eV on Mn), in its magnetic order and averaged over that order's domains", "program": "dft", "known_error": "In our tests of HSE06 on 15 magnetic insulators, beside four in which it gave no value or didn't finish, the electronic permittivity was typically 6% from the measured one, and no crystal's mean error was much over 10%, except in two compounds of Eu, whose values were 20 and 51% too high."}, "notes": ["The indices and the reflectance, at normal incidence, hold well below the gap and above the vibrations, and the polarisability is by Clausius and Mossotti's relation. A single permittivity is a mean over directions, and the single index and the reflectance follow from the mean electronic permittivity. The principal indices are listed lowest first, and the birefringence is their spread.", "Tensors have x along a and y in the plane of a and b, and a Born tensor is that of the atom at its site's listed position, with a row for each direction of the field. An element's sites are numbered in the structure's order.", "The structure's stability wasn't tested in HSE06.", "The remaining notes are on the crystal's structure and ground state.", "A non-collinear magnetic order, of which none was calculated, may be lower.", "In our tests on oxides of divalent Mn or Ni, the gap in r²SCAN with a U was mostly too narrow, by up to 1.8 eV.", "r²SCAN+U can choose the wrong magnetic order, or give one to a crystal that really has none."], "caution": "The crystal's structure or ground state is in some doubt; see the notes after the results.", "values": {"electronic_permittivity": 3.29, "refractive_index": 1.81, "principal_refractive_indices": [1.804, 1.804, 1.834], "birefringence": 0.03, "reflectance_below_the_gap": 0.084, "electronic_polarisability_Å3_per_formula_unit": 12.0, "electronic_permittivity_tensor": [[3.36, 0, 0], [0, 3.25, 0], [0, 0, 3.25]], "born_charges_e": [{"site": "Mn1", "mean": 2.32, "tensor": [[2.58, 0.17, 0], [0.2, 2.65, 0], [0, 0, 1.73]]}, {"site": "Mn2", "mean": 2.43, "tensor": [[2.24, 0.01, 0], [-0.01, 2.45, 0], [0, 0, 2.62]]}, {"site": "B", "mean": 2.17, "tensor": [[2.86, 0.55, 0], [0.56, 1.2, 0], [0, 0, 2.44]]}, {"site": "O1", "mean": -1.97, "tensor": [[-2.68, -0.2, 0], [-0.22, -1.8, 0], [0, 0, -1.41]]}, {"site": "O2", "mean": -1.9, "tensor": [[-1.85, -0.03, 0.25], [-0.01, -1.59, -0.17], [0.23, -0.13, -2.26]]}]}, "measured": ["Measured: refractive index 1.821 (jimboite, at 589 nm, greatest principal value).", "Measured: refractive index 1.792 (at 589 nm, least principal value)."], "structure": {"cell": {"a": 4.653, "b": 5.694, "c": 8.73}, "sites": [["Mn", "2a", 0, 0, 0], ["Mn", "4f", 0, 0.5, 0.1885], ["B", "4g", 0.4614, 0.2575, 0], ["O", "4g", 0.253, 0.6817, 0], ["O", "8h", 0.1886, 0.7129, 0.3653]], "relaxed_in": "r²SCAN+U (U = 1.7 eV on Mn)", "starting_structure": "a measured one from the Crystallography Open Database"}, "ground_state": {"method": "r²SCAN+U", "program": "dft", "energy_above_hull_meV_per_atom": 0, "magnetic_order": "antiferromagnetic", "kind_of_order_is_decided_in_this_method": false}, "notes_on_the_results": {"notes": ["The remaining notes are on the crystal's structure and ground state.", "The magnetic order is undecided, since the lowest states are too close to rank with confidence.", "The gap depends on the order: in r²SCAN+U and on the same k-points, another state, with a net moment of 5.0 μB per formula unit, has a gap that is 0.17 eV narrower."]}, "run_times": {"this_property": ["HSE06 single point (22 atoms, 12 k-points, spin-polarised): 66 s on 16 vCPUs (AMD EPYC).", "HSE06 DFPT permittivity and Born charges with their ground state (22 atoms, 12 k-points, spin-polarised): 7.7 min on 16 vCPUs (AMD EPYC).", "Together these used 2.3 vCPU-hours."]}}